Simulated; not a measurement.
{"title": "Selective deposition: the packing of a layer of SiMe₃(NMe₂) [(dimethylamino)trimethylsilane] on amorphous InGaZnO₄ with 6.9 OH per nm²", "series": [{"series": "Selective deposition: a layer of SiMe₃(NMe₂) [(dimethylamino)trimethylsilane] on each surface", "what_changes": "the surface"}, {"series": "Selective deposition: a layer of each inhibitor on amorphous InGaZnO₄ with 6.9 OH per nm²", "what_changes": "the inhibitor"}], "layer": "a layer of SiC₃H₉ from SiMe₃(NMe₂), held by Si–O bonds, in place of some of the face's H", "equation": "SiMe₃(NMe₂) + H* → SiC₃H₉* + C₂H₇N", "notation": "A star marks what is bound to the surface.", "method": {"slab": "The slab was cut from a glass that the learned potential PET-MAD-S 1.6 quenched from the melt, and that r²SCAN+rVV10 relaxed to zero stress. Its lower part is held, and carries three split water molecules. That potential placed the water, and annealed the slab, and r²SCAN+rVV10 then chose among several forms. For this record DFT relaxed all but the 49 held atoms of the slab's 105 (Ga₁₂In₁₂Zn₁₂H₁₄O₅₅), in a periodic cell of 10.83 by 10.76 Å at 88° (1.16 nm²) that is 30 Å high.", "dft": "Plane-wave PAW DFT, with a cutoff of 540 eV (around which the plane waves fade out), the Γ point alone, Gaussian smearing of 0.01 eV and a dipole correction. Each gas is one molecule in a box, at the same cutoff. Structures were converged on r²SCAN+rVV10's own forces, nearly always to 0.04 eV/Å, and to 0.1 unless a doubt says otherwise, by our optimiser, in which a learned potential only chooses the next point. Each energy is then a single point with a search for lower electronic states, magnetic ones included. The values in HSE06-D3(BJ), optB88-vdW, rev-vdW-DF2 and ωB97M-V are such single points on r²SCAN+rVV10's structures, and not those methods' own minima or saddles.", "form": "Its form is the product of a first reaction on the clean face: exchange of its NMe₂ with the face's O–H. Our rule on r²SCAN+rVV10's rates picked it as the likeliest to last, of the forms that were calculated.", "search": "Molecules were added one at a time, from 405 starts in all, which the potential PET-MAD (PET-MAD-S 1.6, learned from r²SCAN without spin), with D3(BJ) added, relaxed and ranked. In that search each took the lowest site that was left, and the earlier ones kept theirs, though DFT may have preferred other sites at each coverage. The best were also annealed from 450 K with a second learned potential. At each listed coverage DFT took a few steps from the best few of each search, and relaxed the lowest. A lower packing may exist."}, "known_errors": ["This method's transition states missed our check against measurements: r²SCAN+rVV10 put 18 of 19, mostly of small molecules on silicon and metals, lower against the gas than experiments do, and was off by 0.38 eV on average (76% of their mean size, or 3.7 decades in a rate at 250 °C), and rev-vdW-DF2 by 0.30 eV (59%). A second check judged r²SCAN+rVV10's mean errors by pass marks that we fixed beforehand. Its measurements are mostly of small molecules, and its desorptions mostly of weakly bound ones, near 200 K. The 55 free-energy barriers to desorption from metals were 22% off, mostly too high, which passes, but is no better than guessing one value for all (rev-vdW-DF2 was 30% off, mostly too low, and misses). Without Au and Ag r²SCAN+rVV10's error is 32%, which would miss. The 31 on bare oxides and graphite were 18% off, which passes (rev-vdW-DF2 was 29% off, and misses). The 20 prefactors of desorption were 1.5 decades off, mostly too high, which only just passes, but is no better than guessing one value for all. The 16 free-energy barriers to a first reaction on metals were 26% off, mostly too low, which misses (rev-vdW-DF2 was 26% off, mostly too low, and misses). The 14 free-energy barriers to a layer's decomposition on metals were 51% off, mostly too high, which misses, and is no better than guessing one value for all (rev-vdW-DF2 was 50% off, and misses). The worst was four times too high, in a perfect layer that left its fragments no free site, and 3 more layers gave no value. The 10 chances that a precursor reacts at a collision were 4.2 decades off, too high in 8, which misses, and is no better than guessing one value for all (rev-vdW-DF2 was 4.0 decades off, too high in 8, and misses). About half of those references are our estimates from the dose that saturates a face, whereas the calculation is for its best site. The 12 chances that H₂ or CH₄ reacts at a collision with a metal were 1.6 decades off, too high in 12, which passes (rev-vdW-DF2 was 1.0 decades off, too high in 10, and passes). The 43 full layers' densities were 27% off, which misses. On metals the outcome was right for 42 of 43 molecules that react on heating, and 18 of 27 that leave whole, which misses. Another 5 of its slowest cases hadn't ended. No rate was checked for a precursor of Mo, Ru or Hf, on a native oxide, or for any precursor on a layer.", "Of 30 random early layers that were searched again, twice as hard and from another seed, 28 (nine on conductors) were compared in r²SCAN+rVV10, as the other two had since been given another form. The full layer's count changed in 10 (36%), by one molecule in seven and by two in three, so its density is rough. At the same coverage the mean energy of adding moved by 0.05 eV on average (4% of its mean size), either way. The first molecule's moved by over 0.1 eV in five, and by 0.69 eV (32%) at most.", "This is one patch of 1.2 nm² of one glass, whose sites differ from each other and from other patches'.", "Every molecule takes one form, that of the first on the clean face, and counts only if it lies about as close to the face as that. Later reactions, such as further bonds to the face or cross-links, are left out, as are the barriers to adding each molecule. The cell holds a whole number of molecules, so the density comes in steps of 0.86 per nm². A real layer has disorder and gaps that so small a cell can't show.", "Energies are electronic ones, extrapolated to no smearing, with no zero-point, thermal or entropy terms and no spin–orbit coupling. They hold for this slab and coverage, and the slab's size wasn't varied for this case.", "These are calculated steps on ideal slabs, and no forecast of whether or where a film grows, even where the methods agree. A rule that we built on such steps called 22 of 50 published cases of selective deposition rightly (44%), where always saying “no selectivity” gets 25.", "The InGaZnO₄ slab isn't in its lowest form. The values here count from the slab as it was prepared, unless they say otherwise."], "coverages": {"about": "An energy of adding is the equation's, for each molecule that was added since the row before, and is negative where that is favourable. Heights are those of each molecule's top atom above the clean face's four highest heavy atoms. The hidden share and the widest opening (a circle's diameter) are of the molecules' van der Waals spheres, seen from straight above. The spacing is the mean distance to the nearest molecule's foot. Charges are Bader's, for each molecule's largest fragment. All but the energies are r²SCAN+rVV10's.", "in_order": [{"molecules": 0, "per_nm2": 0.0, "protons_on_the_face": {"O–H": 8}, "dipole_e_Å": -0.33, "levels_from_the_vacuum_eV": {"highest_filled": -5.87, "lowest_empty": -3.96}}, {"molecules": 1, "per_nm2": 0.9, "energy_of_adding_eV": {"r²SCAN+rVV10": -1.07, "rev-vdW-DF2": -0.93, "optB88-vdW": -1.11, "HSE06-D3(BJ)": -1.12, "ωB97M-V": -1.09}, "bonds_to_the_face": {"Si–O": {"for_each_molecule": 1.0, "mean_Å": 1.63}}, "heights_Å": [3.2], "spacing_Å": 10.8, "hidden_share": 0.23, "widest_opening_Å": 9.3, "charge_e": 0.84, "protons_on_the_face": {"O–H": 7}, "dipole_e_Å": -0.39, "levels_from_the_vacuum_eV": {"highest_filled": -5.9, "lowest_empty": -4.04}}, {"molecules": 2, "per_nm2": 1.7, "bonds_to_the_face": {"Si–O": {"for_each_molecule": 1.0, "mean_Å": 1.64}}, "heights_Å": [3.2, 3.8], "spacing_Å": 5.9, "hidden_share": 0.5, "widest_opening_Å": 5.1, "charge_e": 0.84, "protons_on_the_face": {"O–H": 6}, "dipole_e_Å": -0.36, "levels_from_the_vacuum_eV": {"highest_filled": -5.85, "lowest_empty": -3.99}}, {"molecules": 3, "per_nm2": 2.6, "bonds_to_the_face": {"Si–O": {"for_each_molecule": 1.0, "mean_Å": 1.65}}, "heights_Å": [3.3, 3.4, 3.8], "spacing_Å": 5.3, "hidden_share": 0.77, "widest_opening_Å": 3.9, "charge_e": 0.84, "protons_on_the_face": {"O–H": 5}, "dipole_e_Å": -0.31, "levels_from_the_vacuum_eV": {"highest_filled": -5.8, "lowest_empty": -3.92}}, {"molecules": 4, "per_nm2": 3.4, "is": "the full layer", "bonds_to_the_face": {"Si–O": {"for_each_molecule": 1.0, "mean_Å": 1.65}}, "heights_Å": [3.2, 3.4, 3.4, 3.7], "spacing_Å": 4.7, "hidden_share": 0.95, "widest_opening_Å": 0.9, "charge_e": 0.84, "protons_on_the_face": {"O–H": 4}, "dipole_e_Å": -0.33, "levels_from_the_vacuum_eV": {"highest_filled": -5.84, "lowest_empty": -3.94}}, {"molecules": 5, "per_nm2": 4.3, "is": "one more than the full layer", "bonds_to_the_face": {"Si–O": {"for_each_molecule": 1.0, "mean_Å": 1.66}}, "heights_Å": [1.7, 3.2, 3.5, 3.7, 5.2], "spacing_Å": 3.9, "hidden_share": 0.98, "widest_opening_Å": 0.8, "charge_e": 0.84, "protons_on_the_face": {"O–H": 3}, "dipole_e_Å": -0.43, "levels_from_the_vacuum_eV": {"highest_filled": -5.98, "lowest_empty": -4.08}}]}, "full_layer": {"criterion": "By our own criterion the layer is full once further molecules would each gain over 0.5 eV less than the first, on average. That is the least limit that we use.", "molecules": 4, "per_nm2": 3.4, "count_by_each_method_among_the_listed_coverages": {"r²SCAN+rVV10": 4, "rev-vdW-DF2": 3, "optB88-vdW": 3, "HSE06-D3(BJ)": 3, "ωB97M-V": 4}}, "values": [{"quantity": "the energy of adding the first molecule", "eV": {"r²SCAN+rVV10": -1.07, "rev-vdW-DF2": -0.93, "optB88-vdW": -1.11, "HSE06-D3(BJ)": -1.12, "ωB97M-V": -1.09}, "agreement": "The slab's 5 methods with dispersion agree on the sign, and span 0.19 eV, or 18% of r²SCAN+rVV10's value."}, {"quantity": "the mean energy of adding a molecule, up to the full layer", "eV": {"r²SCAN+rVV10": -0.92, "rev-vdW-DF2": -0.76, "optB88-vdW": -0.95, "HSE06-D3(BJ)": -0.97, "ωB97M-V": -0.96}, "agreement": "The slab's 5 methods with dispersion agree on the sign, and span 0.21 eV, or 23% of r²SCAN+rVV10's value."}], "structure": {"about": "The full layer as r²SCAN+rVV10 relaxed it, in Å, without the hydrogens on carbon. The vacuum lies along +z.", "cell_in_the_plane": [[10.83, 0.0], [0.32, 10.75]], "molecules": ["Si 5.97 5.56 18.32; C 5.85 3.72 18.60; C 5.61 6.44 19.92; C 4.87 6.13 16.90", "Si 9.73 10.16 18.97; C 8.65 8.76 19.55; C 11.31 10.04 19.97; C 9.09 11.90 19.11", "Si 0.84 4.47 18.87; C -0.90 4.57 19.52; C 1.73 2.99 19.60; C 1.77 6.02 19.28", "Si 5.20 10.02 18.16; C 3.64 9.07 18.62; C 5.86 10.60 19.81; C 4.81 11.49 17.12"], "atoms_of_the_face_that_they_are_bonded_to": "O 7.50 5.90 17.90; O 0.88 4.22 17.21; O 10.04 9.99 17.35; O 6.23 9.09 17.29"}, "run_times": ["search for a layer's packing with the learned potential PET-MAD and D3(BJ), 5 runs (118 to 170 atoms): 289 to 723 s each on 32 vCPUs (AMD EPYC).", "r²SCAN+rVV10 relaxation, with the learned potential PET-MAD choosing the steps, 3 runs (105 to 141 atoms): 19 to 127 s each on 16 vCPUs (AMD EPYC, Intel Xeon).", "r²SCAN+rVV10 single point, with a search for lower electronic states, 8 runs (105 to 165 atoms): 45 to 248 s each on 16 vCPUs (AMD EPYC, Intel Xeon).", "anneals by molecular dynamics, and relaxations with a learned potential, and not DFT, 5 runs (117 to 165 atoms): 119 to 212 s each on one shared H100.", "r²SCAN+rVV10 start of a relaxation, with the learned potential PET-MAD choosing the steps, 25 runs (117 to 165 atoms): 37 to 243 s each on 16 vCPUs (AMD EPYC, Intel Xeon).", "r²SCAN+rVV10 relaxation of a molecule in the DFT code, with the learned potential PET-MAD choosing the steps, 2 runs (10 to 22 atoms): 44 to 93 s each on 8 vCPUs (AMD EPYC, Intel Xeon).", "r²SCAN+rVV10 single point of a molecule in the DFT code, with a search for lower electronic states, 2 runs (10 to 22 atoms): 49 to 63 s each on 8 vCPUs (AMD EPYC, Intel Xeon).", "search for a layer's weakest molecule with the learned potential PET-MAD and D3(BJ) (157 atoms): 53 s on 16 vCPUs (Intel Xeon).", "rev-vdW-DF2 single point, with a search for lower electronic states, 7 runs (105 to 165 atoms): 71 to 587 s each on 16 vCPUs (AMD EPYC, Intel Xeon).", "optB88-vdW single point, with a search for lower electronic states, 7 runs (105 to 165 atoms): 45 to 185 s each on 16 vCPUs (AMD EPYC, Intel Xeon).", "HSE06-D3(BJ) single point, with a search for lower electronic states, 7 runs (105 to 165 atoms): 235 to 753 s each on 16 vCPUs (AMD EPYC, Intel Xeon).", "ωB97M-V single point, with a search for lower electronic states, 7 runs (105 to 165 atoms): 634 to 1,766 s each on 16 vCPUs (AMD EPYC, Intel Xeon).", "rev-vdW-DF2 single point of a molecule in the DFT code, with a search for lower electronic states, 2 runs (10 to 22 atoms): 26 to 45 s each on 8 vCPUs (AMD EPYC, Intel Xeon).", "optB88-vdW single point of a molecule in the DFT code, with a search for lower electronic states, 2 runs (10 to 22 atoms): 25 to 45 s each on 8 vCPUs (AMD EPYC, Intel Xeon).", "HSE06-D3(BJ) single point of a molecule in the DFT code, with a search for lower electronic states (22 atoms): 11 s on one H200.", "ωB97M-V single point of a molecule in the DFT code, with a search for lower electronic states (22 atoms): 22 s on one H200.", "HSE06-D3(BJ) single point of a molecule in the DFT code, with a search for lower electronic states (10 atoms): 55 s on 8 vCPUs (Intel Xeon).", "ωB97M-V single point of a molecule in the DFT code, with a search for lower electronic states (10 atoms): 156 s on 8 vCPUs (Intel Xeon)."]}